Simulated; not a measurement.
{"series": "Permittivity and gap: rutile TiO₂, as a (hkl) film at +2% biaxial strain", "what_changes": "the film's plane", "about": "These values are gathered from the members' own records, and the series may have further members that aren't given here. A pair of members is compared in the methods that have both. The methods disagree on it if two put it in opposite orders, each by more than any stated margin, and it's otherwise too close to tell if one is within that margin. Signs are counted likewise. A percentage is null where the mean size is within the margin. Agreement between methods doesn't show that they're right.", "quantities": [{"quantity": "1000 over the static permittivity normal to the film", "methods_and_checks": ["DFT in VASP at 0 K, in small ordered cells, from structures that the learned potential PET-MAD proposed. Each functional has its own relaxations. A ferroelectric cell's permittivity is that of one frozen domain. So a dopant or strain that makes it more polar can lower it here, and yet raise it at room temperature, by bringing the Curie point nearer. No such permittivity has a check against measurements. Of the checks against measurements that bear on such cells, r²SCAN+rVV10 passed 1 and missed 3, as the members' records say. Undoped rutile TiO₂ is much too soft here. Its permittivity in r²SCAN+rVV10 is about 270 along a and 440 along c, against a measured 90 and 167 at room temperature, and 115 and 251 at 4 K (Samara and Peercy). So it probably turns polar too readily with strain or dopants. In PBEsol even the stress-free crystal distorts, by its vibration at (½, ½, ¼), which the real one doesn't."], "members": [{"member": "(001)", "note": "Its own record lists a doubt.", "r²SCAN+rVV10": 3.6, "PBEsol": 3.1, "LDA": 2.5}, {"member": "(100)", "note": "By formal charges, its ions' shifts give a polarisation in µC/cm² of 15.7 in r²SCAN+rVV10, 24 in PBEsol and 9 in the LDA. Its own record lists a doubt.", "r²SCAN+rVV10": 4.4, "PBEsol": 6.8, "LDA": 4.5}, {"member": "(101)", "note": "Its own record lists a doubt.", "r²SCAN+rVV10": 4.1, "PBEsol": 3.5, "LDA": 2.6}, {"member": "(110)", "note": "By formal charges, its ions' shifts give a polarisation in µC/cm² of 2.5 in r²SCAN+rVV10, 8.4 in PBEsol and 3 in the LDA. Its own record lists a doubt.", "r²SCAN+rVV10": 7.3, "PBEsol": 6.8, "LDA": 8.8}, {"member": "(111)", "note": "Its own record lists a doubt.", "r²SCAN+rVV10": 4.4, "PBEsol": 3.9, "LDA": 3.7}], "agreement": {"margin": 0.3, "all methods": {"on_each_member's_sign": {"agree": 5, "disagree": 0}, "on_each_pair's_order": {"agree": 5, "disagree": 0, "too_close_to_tell": 5}}, "PBEsol against r²SCAN+rVV10": {"on_each_member's_sign": {"agree": 5, "disagree": 0}, "on_each_pair's_order": {"agree": 6, "disagree": 0, "too_close_to_tell": 4}, "mean_difference": 0.06, "mean_absolute_difference_as_percent_of_the_mean_size": 18.9, "mean_absolute_difference_in_changes_between_members_as_percent_of_their_mean_size": 77.9}, "LDA against r²SCAN+rVV10": {"on_each_member's_sign": {"agree": 5, "disagree": 0}, "on_each_pair's_order": {"agree": 6, "disagree": 0, "too_close_to_tell": 4}, "mean_difference": -0.34, "mean_absolute_difference_as_percent_of_the_mean_size": 20.6, "mean_absolute_difference_in_changes_between_members_as_percent_of_their_mean_size": 93.5}}}, {"quantity": "1000 over the mean static permittivity", "methods_and_checks": ["DFT in VASP at 0 K, in small ordered cells, from structures that the learned potential PET-MAD proposed. Each functional has its own relaxations. A ferroelectric cell's permittivity is that of one frozen domain. So a dopant or strain that makes it more polar can lower it here, and yet raise it at room temperature, by bringing the Curie point nearer. No such permittivity has a check against measurements. Of the checks against measurements that bear on such cells, r²SCAN+rVV10 passed 1 and missed 3, as the members' records say. Undoped rutile TiO₂ is much too soft here. Its permittivity in r²SCAN+rVV10 is about 270 along a and 440 along c, against a measured 90 and 167 at room temperature, and 115 and 251 at 4 K (Samara and Peercy). So it probably turns polar too readily with strain or dopants. In PBEsol even the stress-free crystal distorts, by its vibration at (½, ½, ¼), which the real one doesn't."], "members": [{"member": "(001)", "note": "Its own record lists a doubt.", "r²SCAN+rVV10": 5.2, "PBEsol": 5.1, "LDA": 3.9}, {"member": "(100)", "note": "By formal charges, its ions' shifts give a polarisation in µC/cm² of 15.7 in r²SCAN+rVV10, 24 in PBEsol and 9 in the LDA. Its own record lists a doubt.", "r²SCAN+rVV10": 2.9, "PBEsol": 5.8, "LDA": 1.7}, {"member": "(101)", "note": "Its own record lists a doubt.", "r²SCAN+rVV10": 3.9, "PBEsol": 3.8, "LDA": 2.2}, {"member": "(110)", "note": "By formal charges, its ions' shifts give a polarisation in µC/cm² of 2.5 in r²SCAN+rVV10, 8.4 in PBEsol and 3 in the LDA. Its own record lists a doubt.", "r²SCAN+rVV10": 1.8, "PBEsol": 3.0, "LDA": 1.1}, {"member": "(111)", "note": "Its own record lists a doubt.", "r²SCAN+rVV10": 2.9, "PBEsol": 3.0, "LDA": 2.3}], "agreement": {"margin": 0.3, "all methods": {"on_each_member's_sign": {"agree": 5, "disagree": 0}, "on_each_pair's_order": {"agree": 5, "disagree": 3, "too_close_to_tell": 2}}, "PBEsol against r²SCAN+rVV10": {"on_each_member's_sign": {"agree": 5, "disagree": 0}, "on_each_pair's_order": {"agree": 6, "disagree": 2, "too_close_to_tell": 2}, "mean_difference": 0.8, "mean_absolute_difference_as_percent_of_the_mean_size": 26.3, "mean_absolute_difference_in_changes_between_members_as_percent_of_their_mean_size": 93.6}, "LDA against r²SCAN+rVV10": {"on_each_member's_sign": {"agree": 5, "disagree": 0}, "on_each_pair's_order": {"agree": 8, "disagree": 0, "too_close_to_tell": 2}, "mean_difference": -1.1, "mean_absolute_difference_as_percent_of_the_mean_size": 32.9, "mean_absolute_difference_in_changes_between_members_as_percent_of_their_mean_size": 35.9}}}, {"quantity": "the permittivity between fields of ±1 MV/cm normal to the film", "methods_and_checks": ["DFT in VASP at 0 K, in small ordered cells, from structures that the learned potential PET-MAD proposed. Each functional has its own relaxations. Of the checks against measurements that bear on such cells, r²SCAN+rVV10 passed none and missed 1, as the members' records say."], "members": [{"member": "(001)", "note": "Its own record lists a doubt.", "r²SCAN+rVV10": 428.0, "PBEsol": 530.0, "LDA": 397.0}, {"member": "(100)", "note": "Its own record lists a doubt.", "r²SCAN+rVV10": 287.0, "PBEsol": 172.0, "LDA": 216.0}, {"member": "(101)", "note": "The field switches it in PBEsol. Its own record lists a doubt.", "r²SCAN+rVV10": 342.0, "PBEsol": 425.0, "LDA": 320.0}, {"member": "(110)", "note": "Its own record lists a doubt.", "r²SCAN+rVV10": 129.0, "PBEsol": 138.0, "LDA": 110.0}, {"member": "(111)", "note": "The field switches it in PBEsol. Its own record lists a doubt.", "r²SCAN+rVV10": 237.0, "PBEsol": 341.0, "LDA": 251.0}], "agreement": {"margin": 11.9, "all methods": {"on_each_member's_sign": {"agree": 5, "disagree": 0}, "on_each_pair's_order": {"agree": 9, "disagree": 1}}, "PBEsol against r²SCAN+rVV10": {"on_each_member's_sign": {"agree": 5, "disagree": 0}, "on_each_pair's_order": {"agree": 9, "disagree": 1}, "mean_difference": 36.6, "mean_absolute_difference_as_percent_of_the_mean_size": 29.0, "mean_absolute_difference_in_changes_between_members_as_percent_of_their_mean_size": 75.5}, "LDA against r²SCAN+rVV10": {"on_each_member's_sign": {"agree": 5, "disagree": 0}, "on_each_pair's_order": {"agree": 9, "disagree": 1}, "mean_difference": -25.8, "mean_absolute_difference_as_percent_of_the_mean_size": 11.0, "mean_absolute_difference_in_changes_between_members_as_percent_of_their_mean_size": 25.9}}}, {"quantity": "the gap, in eV", "methods_and_checks": ["DFT in VASP at 0 K, in small ordered cells, from structures that the learned potential PET-MAD proposed. Each functional has its own relaxations, but for the hybrids and any G₀W₀, which are on the r²SCAN+rVV10 structures. Of the checks against measurements that bear on such cells, HSE06 passed 1 and missed none, as the members' records say."], "members": [{"member": "(001)", "note": "Its own record lists a doubt.", "r²SCAN+rVV10": 2.29, "PBEsol": 1.97, "LDA": 1.9, "HSE06": 3.47, "dielectric-dependent hybrid": 3.15}, {"member": "(100)", "note": "Its own record lists a doubt.", "r²SCAN+rVV10": 2.26, "PBEsol": 1.98, "LDA": 1.84, "HSE06": 3.43, "dielectric-dependent hybrid": 3.03}, {"member": "(101)", "note": "Its own record lists a doubt.", "r²SCAN+rVV10": 2.27, "PBEsol": 1.95, "LDA": 1.87, "HSE06": 3.45, "dielectric-dependent hybrid": 3.1}, {"member": "(110)", "note": "Its own record lists a doubt.", "r²SCAN+rVV10": 2.25, "PBEsol": 1.95, "LDA": 1.87, "HSE06": 3.45, "dielectric-dependent hybrid": 3.1}, {"member": "(111)", "note": "Its own record lists a doubt.", "r²SCAN+rVV10": 2.25, "PBEsol": 1.93, "LDA": 1.86, "HSE06": 3.44, "dielectric-dependent hybrid": 3.09}], "agreement": {"margin": 0.02, "all methods": {"on_each_member's_sign": {"agree": 5, "disagree": 0}, "on_each_pair's_order": {"agree": 1, "disagree": 3, "too_close_to_tell": 6}}, "PBEsol against r²SCAN+rVV10": {"on_each_member's_sign": {"agree": 5, "disagree": 0}, "on_each_pair's_order": {"agree": 1, "disagree": 0, "too_close_to_tell": 9}, "mean_difference": -0.308, "mean_absolute_difference_as_percent_of_the_mean_size": 13.6, "mean_absolute_difference_in_changes_between_members_as_percent_of_their_mean_size": 100.0}, "LDA against r²SCAN+rVV10": {"on_each_member's_sign": {"agree": 5, "disagree": 0}, "on_each_pair's_order": {"agree": 3, "disagree": 0, "too_close_to_tell": 7}, "mean_difference": -0.396, "mean_absolute_difference_as_percent_of_the_mean_size": 17.5, "mean_absolute_difference_in_changes_between_members_as_percent_of_their_mean_size": 90.0}, "HSE06 against r²SCAN+rVV10": {"on_each_member's_sign": {"agree": 5, "disagree": 0}, "on_each_pair's_order": {"agree": 2, "disagree": 0, "too_close_to_tell": 8}, "mean_difference": 1.18, "mean_absolute_difference_as_percent_of_the_mean_size": 52.3, "mean_absolute_difference_in_changes_between_members_as_percent_of_their_mean_size": 70.0}, "dielectric-dependent hybrid against r²SCAN+rVV10": {"on_each_member's_sign": {"agree": 5, "disagree": 0}, "on_each_pair's_order": {"agree": 3, "disagree": 0, "too_close_to_tell": 7}, "mean_difference": 0.83, "mean_absolute_difference_as_percent_of_the_mean_size": 36.7, "mean_absolute_difference_in_changes_between_members_as_percent_of_their_mean_size": 200.0}}}]}